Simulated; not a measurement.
{"formula": "TlAuS2", "space_group": "P4/mbm", "property": "electric field gradients and quadrupole couplings", "method": {"name": "r²SCAN+rVV10", "program": "dft", "known_error": "These runs use's own PAW data, which differ from the ground state's."}, "notes": ["The gradients are for atoms at rest. Vzz is the tensor's principal value of largest size. A coupling is the size of eQVzz/h, for the isotope's tabulated quadrupole moment Q (Stone, IAEA, INDC(NDS)-0833, 2021).", "Spin–orbit coupling is left out, which can move the gradients at and beside Tl and Au. In our tests it moved some heavy elements' by next to nothing, and Bi's in Bi₂Se₃ by over half.", "We haven't compared a gradient at Tl with measurement, so the known error doesn't cover it."], "caution": "Some of these results are doubtful; see the notes after them.", "values": {"sites": {"Tl": {"Vzz_1e21_V_per_m2": -1.02, "asymmetry": 0.0}, "Au": {"Vzz_1e21_V_per_m2": 23.6, "asymmetry": 0.39, "Vzz_axis": "at right angles to c", "isotope": "197Au", "quadrupole_coupling_size_MHz": 312, "highest_NQR_line_MHz": 160}, "S": {"Vzz_1e21_V_per_m2": -14.7, "asymmetry": 0.24, "isotope": "33S", "quadrupole_coupling_size_MHz": 24.7, "highest_NQR_line_MHz": 12.5}}}, "structure": {"cell": {"a": 7.451, "c": 3.491}, "sites": [["Tl", "2a", 0, 0, 0], ["Au", "2d", 0, 0.5, 0], ["S", "4h", 0.1512, 0.6512, 0.5]], "relaxed_in": "r²SCAN+rVV10", "starting_structure": "a calculated one, made by putting other elements into a structure from the Materials Project or the Crystallography Open Database and relaxing it with the learned potential PET-OMat"}, "ground_state": {"method": "r²SCAN+rVV10", "program": "dft", "energy_above_hull_meV_per_atom": 10, "magnetic_order": "none"}, "notes_on_the_results": {"notes": ["By Löwdin's projections in the DFT code, Au's d orbitals hold 9.36 electrons, and dxy + dx²−y² − (dxz + dyz)/2 − dz² is −0.44, with z along the axis of Vzz. These counts move charge from anions to cations, so they compare only between sites with like neighbours, and to about 0.03 electron. A positive imbalance makes Vzz more positive, but uneven p orbitals, which aren't counted, often outweigh it.", "The gradient at Au is less sure than the known error says. Those of linear gold(I) were 11 to 38% too small, and those of square-planar gold(III) up to 1.9 mm/s off, most of all where the measured one is near zero.", "At Tl and S, a coarser mesh of k-points may change the gradient by up to a quarter, or by 0.04 × 10²¹ V/m² where it is small.", "The remaining notes are on the crystal's structure and ground state.", "The ground state's bands, in r²SCAN+rVV10, touch or overlap only slightly, and that functional can close a real gap."]}, "run_times": {"this_property": ["r²SCAN+rVV10 single point with electric field gradients (8 atoms, 2,106 k-points): 77 s on 4 vCPUs (Intel Xeon).", "r²SCAN+rVV10 single point with electric field gradients on a coarser k-mesh as a check (8 atoms, 980 k-points): 17 s on 4 vCPUs (Intel Xeon).", "r²SCAN+rVV10 single point (8 atoms, 448 k-points): 25 s on 4 vCPUs (AMD EPYC).", "Together these used 7.9 vCPU-minutes."]}}